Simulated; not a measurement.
{"formula": "NaMg2(SO3)2(OH)·H2O", "space_group": "P-1", "property": "dielectric response", "method": {"name": "r²SCAN perturbation theory for the field, and r²SCAN+rVV10 finite displacements for the vibrations, at 0 K", "program": "dft"}, "notes": ["Harmonic stretches of bonds to H lie several per cent above the real ones.", "Any group that turns in the real crystal, and would add to the static permittivity, is held here in one orientation.", "The indices and the reflectance, at normal incidence, hold well below the gap and above the vibrations, and the polarisability is by Clausius and Mossotti's relation. A single permittivity is a mean over directions, and the single index and the reflectance follow from the mean electronic permittivity. The principal indices are listed lowest first, and the birefringence is their spread.", "Tensors have x along a and y in the plane of a and b, and a Born tensor is that of the atom at its site's listed position, with a row for each direction of the field. An element's sites are numbered in the structure's order.", "The listed frequencies are harmonic, at Γ and transverse, with each degenerate set given once. Stability away from Γ wasn't calculated.", "The remaining notes are on the crystal's structure and ground state.", "The gap in r²SCAN+rVV10 is typically 20 to 30% too narrow, by our tests."], "values": {"static_permittivity": 6.13, "electronic_permittivity": 2.53, "ionic_permittivity": 3.6, "refractive_index": 1.59, "principal_refractive_indices": [1.547, 1.607, 1.619], "birefringence": 0.072, "reflectance_below_the_gap": 0.052, "electronic_polarisability_Å3_per_formula_unit": 14.0, "static_permittivity_tensor": [[7.35, -0.26, 0.47], [-0.26, 5.47, -0.41], [0.47, -0.41, 5.56]], "electronic_permittivity_tensor": [[2.61, 0.02, 0.01], [0.02, 2.51, -0.1], [0.01, -0.1, 2.48]], "born_charges_e": [{"site": "Na", "mean": 1.09, "tensor": [[1.07, 0.03, -0.02], [0.01, 1.06, 0.04], [-0.03, 0.06, 1.13]]}, {"site": "Mg1", "mean": 2.12, "tensor": [[2.1, 0.25, 0.32], [0.33, 1.97, -0.19], [-0.17, 0.04, 2.27]]}, {"site": "Mg2", "mean": 2.14, "tensor": [[2.15, -0.24, -0.29], [-0.33, 1.98, -0.19], [0.19, 0.06, 2.28]]}, {"site": "Mg3", "mean": 2.22, "tensor": [[2.37, -0.08, -0.01], [0.04, 2.22, -0.1], [0.04, -0.16, 2.06]]}, {"site": "H1", "mean": 0.66, "tensor": [[0.95, 0.48, -0.04], [0.38, 0.68, 0.04], [-0.08, -0.05, 0.36]]}, {"site": "H2", "mean": 0.49, "tensor": [[0.4, 0.01, 0.01], [0.01, 0.46, 0.11], [-0.01, 0.12, 0.62]]}, {"site": "H3", "mean": 0.67, "tensor": [[0.94, -0.45, 0.07], [-0.36, 0.67, 0.05], [0.09, -0.05, 0.4]]}, {"site": "S1", "mean": 2.22, "tensor": [[2.57, 0.24, 0.14], [0.22, 2.08, -0.62], [0.1, -0.61, 2.01]]}, {"site": "S2", "mean": 2.34, "tensor": [[2.82, 0.02, -0.05], [0, 2.04, -0.75], [0.01, -0.68, 2.16]]}, {"site": "O1", "mean": -1.42, "tensor": [[-1.75, -0.31, -0.8], [0.03, -0.92, 0.04], [-0.48, -0.22, -1.58]]}, {"site": "O2", "mean": -1.26, "tensor": [[-1.47, -0.02, -0.02], [-0.02, -1.28, -0.23], [-0.01, -0.08, -1.05]]}, {"site": "O3", "mean": -1.42, "tensor": [[-1.46, -0.02, -0.01], [-0.02, -1.35, 0.14], [0.02, 0.06, -1.44]]}, {"site": "O4", "mean": -1.56, "tensor": [[-1.18, 0.07, -0.03], [0.13, -2.22, 0.5], [-0.09, 0.94, -1.28]]}, {"site": "O5", "mean": -1.56, "tensor": [[-2.13, -0.03, -0.91], [0.26, -1.05, 0.09], [-0.6, -0.17, -1.5]]}, {"site": "O6", "mean": -1.56, "tensor": [[-2.11, -0.01, 0.94], [-0.29, -1.06, 0.12], [0.59, -0.17, -1.51]]}, {"site": "O7", "mean": -1.42, "tensor": [[-2.15, 0.07, 0.73], [-0.39, -0.94, 0.33], [0.48, 0.02, -1.18]]}, {"site": "O8", "mean": -1.61, "tensor": [[-0.99, 0, -0.01], [0, -2.37, 0.43], [-0.04, 0.93, -1.46]]}], "infrared_active_frequencies_cm-1": [84, 108, 113, 137, 140, 158, 169, 181, 193, 204, 207, 225, 232, 239, 267, 288, 294, 310, 319, 325, 351, 378, 397, 411, 422, 446, 478, 481, 490, 534, 558, 642, 652, 662, 756, 763, 891, 899, 909, 955, 964, 988, 999, 1038, 1660, 3377, 3385, 3662], "permittivity_that_each_adds": [0.47, 0.18, 0.15, 0.07, 0.01, 0.14, 0.09, 0.03, 0.01, 0.14, 0.09, 0.05, 0.08, 0.16, 0.3, 0.08, 0.13, 0.01, 0.03, 0.02, 0.02, 0.13, 0.14, 0.15, 0.14, 0.1, 0.01, 0.05, 0.01, 0.01, 0.0, 0.02, 0.01, 0.02, 0.04, 0.09, 0.14, 0.09, 0.08, 0.05, 0.01, 0.01, 0.01, 0.03, 0.01, 0.01, 0.02, 0.0], "other_optical_frequencies_cm-1": [84, 112, 119, 125, 142, 149, 154, 160, 171, 191, 213, 221, 231, 241, 252, 271, 284, 288, 300, 342, 364, 405, 428, 454, 475, 487, 531, 545, 646, 656, 664, 746, 746, 884, 903, 946, 952, 969, 996, 1007, 1050, 1661, 3376, 3385, 3665], "highest_polar_longitudinal_frequency_cm-1": 3672}, "structure": {"cell": {"a": 6.278, "b": 7.675, "c": 8.815, "alpha": 100.29, "beta": 109.63, "gamma": 112.26}, "sites": [["Na", "2i", 0.0679, 0.178, 0.4141], ["Mg", "1a", 0, 0, 0], ["Mg", "1d", 0.5, 0, 0], ["Mg", "2i", 0.3186, 0.8273, 0.3102], ["H", "2i", 0.0518, 0.5567, 0.7679], ["H", "2i", 0.1167, 0.7133, 0], ["H", "2i", 0.1992, 0.4439, 0.2296], ["S", "2i", 0.2571, 0.2582, 0.7999], ["S", "2i", 0.4359, 0.6964, 0.6534], ["O", "2i", 0.0156, 0.8319, 0.3449], ["O", "2i", 0.0987, 0.5168, 0.2141], ["O", "2i", 0.2138, 0.8542, 0.0722], ["O", "2i", 0.2337, 0.0865, 0.8756], ["O", "2i", 0.2861, 0.2509, 0.2307], ["O", "2i", 0.322, 0.7466, 0.7734], ["O", "2i", 0.4054, 0.2444, 0.6977], ["O", "2i", 0.4698, 0.8596, 0.5711]], "relaxed_in": "r²SCAN+rVV10", "starting_structure": "a calculated one from the Materials Project"}, "ground_state": {"method": "r²SCAN+rVV10", "program": "dft", "energy_above_hull_meV_per_atom": 50, "magnetic_order": "none"}, "notes_on_the_results": {"notes": ["Light that passes straight through the layers has indices of 1.594 and 1.617, which differ by 0.023.", "For a field straight across the layers the static permittivity is 5.21. Of the 3.60 that the ions add to the mean permittivity, 0.47 comes from the vibration at 84 cm⁻¹ (kinetic energy 47% O and 42% Na) and 0.30 from that at 267 cm⁻¹ (44% O, 37% Mg and 13% S). The polar vibrations' mean frequency, weighted by what each adds and taken over inverse squares, is 167 cm⁻¹.", "The lowest optical vibration's kinetic energy is 81% Na and 17% O, and the highest one's 94% H.", "The structure's symmetry forbids piezoelectricity."], "on_the_method": {"known_error": "In our tests against measurements, in r²SCAN, electronic permittivities of main-group and closed-shell compounds were typically 4% too high (65 crystals), and static ones under 20 were 4% off (85, mostly measured at room temperature), but no tested crystal was molecular or hydrogen-bonded."}}, "run_times": {"this_property": ["r²SCAN+rVV10 finite-difference Γ-point phonons with their ground state (32 atoms, 36 k-points): 13 min on 16 vCPUs (Intel Xeon).", "r²SCAN DFPT permittivity and Born charges with their ground state (32 atoms, 36 k-points, further k-points of its own for the field's response): 23 s on 16 vCPUs (AMD EPYC).", "Together these used 3.5 vCPU-hours."]}}